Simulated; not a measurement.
{"formula": "NaAg2LuF8", "space_group": "I422", "property": "band gap", "method": {"name": "HSE06, without phonons or spin–orbit coupling", "program": "dft", "known_error": "We have no test on such magnets, and in our tests on 44 magnetic insulators of 3d metals HSE06 missed the measured gap by 0.7 eV on average."}, "notes": ["Whether the gap is direct is judged in the zone of the magnetic cell, which is twice as large as the crystal's primitive cell and folds its bands.", "HSE06 with spin–orbit coupling isn't set up here for magnets.", "Spin–orbit coupling, which is left out, may change this gap.", "The remaining notes are on the crystal's structure and ground state.", "r²SCAN can choose the wrong magnetic order, or give one to a crystal that really has none."], "structure": {"cell": {"a": 5.436, "c": 10.759}, "sites": [["Na", "2a", 0, 0, 0], ["Ag", "4d", 0, 0.5, 0.25], ["Lu", "2b", 0, 0, 0.5], ["F", "16k", 0.1832, 0.2908, 0.6147]], "relaxed_in": "r²SCAN", "starting_structure": "a calculated one, made by putting other elements into a structure from the Materials Project or the Crystallography Open Database and relaxing it with the learned potential PET-OMat"}, "values": {"band_gap_eV": 3.19, "gap_type": "indirect, but nearly direct", "least_direct_gap_eV": 3.2, "band_gap_with_spin_orbit_eV": null, "sizes_of_the_largest_moments_within_atomic_spheres_μB": {"Ag": 0.63}}, "ground_state": {"method": "r²SCAN", "program": "dft", "energy_above_hull_meV_per_atom": 1, "band_gap_eV": 1.4, "magnetic_order": "antiferromagnetic"}, "run_times": {"this_property": ["HSE06 single point with band energies (24 atoms, 32 k-points, bands at 4 k-points, spin-polarised): 2.1 min on 16 vCPUs (Intel Xeon)."]}}